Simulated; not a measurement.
{"formula": "Hf2ZnAl3", "space_group": "R-3m", "property": "relaxed structure and formation energy", "method": {"name": "r²SCAN", "program": "dft", "known_error": "On alloys and other crystals with few anions or none in our tests, it missed measured formation enthalpies by 0.05 eV per atom and volumes by 1.5% on average. Its competing phases and elements may have used one too. Put on one zero, their energies agreed within 0.13 meV per atom in nine of ten, but about one magnetic run in fifty ended in another state."}, "notes": ["A learned potential took the relaxation's first steps, and DFT finished it. No distortion of lower symmetry was looked for, except any that an order of spins or orbitals brings, so the crystal may be unstable against one.", "The values with spin–orbit coupling rest on a further run, with no atom moved. All the others leave it out.", "The hull is built from a list of measured and predicted phases of these elements, in the same method. Most of those were relaxed by a learned potential and then loosely by DFT, which in a few left the potential's cell as it was.", "In our tests the cohesive energies of 22 transition metals missed by 0.4 eV per atom on average, and a compound carries its elements' errors in proportion.", "The states at the Fermi level are averaged over about 0.1 eV.", "The formation energy is relative to hcp Hf, hcp Zn and fcc Al.", "Our list of phases has no other structure of this formula, so none was compared.", "The relaxed crystal is itself among the listed phases, one from the Materials Project."], "values": {"formation_energy_eV_per_atom": -0.5, "energy_above_hull_meV_per_atom": 0, "cohesive_energy_eV_per_atom": 4.66, "band_gap_eV": 0.0, "states_at_fermi_level_per_eV_per_atom": 0.33, "unenhanced_sommerfeld_coefficient_mJ_per_K2_per_mol_of_atoms": 0.79, "density_g_per_cm3": 8.3, "volume_Å3_per_atom": 16.78, "magnetic_order": "none", "formation_energy_with_spin_orbit_eV_per_atom": -0.501, "band_gap_with_spin_orbit_eV": 0.0, "states_at_fermi_level_with_spin_orbit_per_eV_per_atom": 0.34, "dimensions_of_bonding": 3, "is_polar": false, "nearest_neighbours_Å": {"Zn–Al": 2.59, "Hf–Al": 3.04}, "neighbours": {"Hf": "9 Al (3 at 3.04 and 6 at 3.06 Å), 3 Zn at 3.08 Å and 4 Hf (1 at 3.14 and 3 at 3.22 Å)", "Zn": "6 Al at 2.59 Å and 6 Hf at 3.08 Å [icosahedron]", "Al": "2 Zn at 2.59 Å, 4 Al at 2.63 Å and 6 Hf (2 at 3.04 and 4 at 3.06 Å) [icosahedron]"}, "lowest_mixture_of_other_formulas": [{"formula": "HfAl2", "space_group": "P6_3/mmc", "share_of_atoms": 0.5, "formation_energy_eV_per_atom": -0.512, "structure_is_from": "the Materials Project"}, {"formula": "HfZnAl", "space_group": "Imma", "share_of_atoms": 0.5, "formation_energy_eV_per_atom": -0.435, "structure_is_from": "the Materials Project"}], "energy_above_that_mixture_meV_per_atom": -27}, "structure": {"cell": {"a": 5.26, "c": 12.603}, "sites": [["Hf", "6c", 0, 0, 0.3756], ["Zn", "3a", 0, 0, 0], ["Al", "9d", 0.5, 0, 0.5]], "relaxed_in": "r²SCAN", "before_relaxation": {"source": "a calculated one from the Materials Project", "space_group": "R-3m", "cell": {"a": 5.255, "c": 12.594}, "sites": [["Hf", "6c", 0, 0, 0.3755], ["Zn", "3a", 0, 0, 0], ["Al", "9d", 0.5, 0, 0.5]]}}, "notes_on_the_results": {"notes": ["No lower state came from starting with parallel or opposed spins."]}, "run_times": {"relaxation_and_ground_state": ["The learned potential PET-MAD, first guess at the structure, which DFT may not use (6 atoms): 11 s on 4 vCPUs (AMD EPYC).", "r²SCAN single point, 10 runs: from 7 s (6 atoms, 7×7×7 k-mesh, light settings) to 14 s (12 atoms, 200 k-points, spin-polarised, light settings) on 4 vCPUs (AMD EPYC), summing to 1.8 min.", "r²SCAN single point, 2 runs (12 atoms, 200 k-points, spin-polarised, light settings): 8 to 9 s each on 16 vCPUs (AMD EPYC).", "r²SCAN relaxation (6 atoms, 7×7×7 k-mesh, 5 steps): 13 s on 4 vCPUs (AMD EPYC).", "r²SCAN single point with band energies (6 atoms, 448 k-points, bands at 247 k-points): 20 s on 4 vCPUs (AMD EPYC).", "r²SCAN single point with density of states (6 atoms, 6×6×6 k-mesh, 12×12×12 k-mesh for the density of states): 11 s on 4 vCPUs (AMD EPYC).", "r²SCAN+SOC single point with density of states (6 atoms, 6×6×6 k-mesh, 12×12×12 k-mesh for the density of states): 12 s on 16 vCPUs (AMD EPYC).", "Together these used 19 vCPU-minutes."]}}